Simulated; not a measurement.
{"formula": "RbLaTe4", "space_group": "P4/nbm", "property": "Bader charges", "method": {"name": "r²SCAN+rVV10, with Bader's analysis of the density", "program": "our DFT code", "known_error": "In our tests on over 100 crystals, our DFT code's and VASP's mean charges of an element differed by 0.01 e in the median, and by about 0.3 e at most, in perchlorates, where our DFT code's match a calculation with all the electrons."}, "notes": ["A Bader charge is not an oxidation state: in a salt it's usually smaller, and in an alloy it also counts how the atoms share the space.", "Our own script averages the atoms' charges, and gives any maximum of the density on a bond between two like atoms of a non-metal or metalloid to those atoms.", "The values leave out spin–orbit coupling.", "The remaining notes are on the crystal's structure and ground state.", "Without spin–orbit coupling, a narrow gap in r²SCAN+rVV10 of a compound of Sb, Te, Hg or Tl can be too wide as well as too narrow."], "structure": {"origin_choice": 2, "cell": {"a": 7.005, "c": 9.102}, "sites": [["Rb", "2a", 0.25, 0.25, 0], ["La", "2b", 0.25, 0.25, 0.5], ["Te", "8m", 0.1091, 0.8909, 0.2864]], "relaxed_in": "r²SCAN+rVV10", "starting_structure": "a calculated one from the Alexandria database"}, "values": {"mean_charges_e": {"Rb": 0.79, "La": 1.7, "Te": -0.62}, "mean_basin_volumes_Å3": {"Rb": 29.9, "La": 23.0, "Te": 42.6}}, "ground_state": {"method": "r²SCAN+rVV10", "program": "our DFT code", "energy_above_hull_meV_per_atom": 0, "magnetic_order": "none"}, "run_times": {"this_property": ["Our DFT code, r²SCAN+rVV10 single point with Bader charges (12 atoms, 96 k-points): 23 s on 4 vCPUs (AMD EPYC)."]}}